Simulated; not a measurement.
{"material": "amorphous Ta₀.₆Hf₀.₄O₂.₃ on GaN", "family": "amorphous insulators on GaN and silicon carbide", "design": {"channel": "GaN", "host": "Ta", "guest": "Hf", "share": 0.4, "nitrogen": 0}, "what": "one periodic stack of amorphous Ta₀.₆Hf₀.₄O₂.₃ and GaN(0001), with two interfaces", "formula": "Ga120Hf12Ta18H18N120O78", "method": "Quenched from the melt with the learned potential PET-MAD, and partly relaxed in r²SCAN with the channel's inner planes held. The barriers use this stack's line-up, HSE06 edges for the channel, and dielectric-dependent PBE0 edges for the vibrating glass. The channel is two mirrored halves, whose backs are capped with hydrogen and face each other across a gap.", "check_against_measurements": {"summary": "Barriers for holes were compared with 18 photoemission values from three groups, mostly of simple oxides on GaN. A change of insulator within one group's values was 0.63 eV off, against 1.03 eV for predicting no change, but among the metal oxides alone it was hardly better than predicting no change. Barriers for electrons failed the same check (1.6 eV off, no better than no change), and oxynitrides, the interface's own dipole and the other properties are unchecked.", "properties": {"barrier for holes": {"bar": "missed, with an error in a change of 0.63 eV, where 0.5 was allowed and predicting no change gives 1.03", "least_change_taken_as_resolved": "0.65 eV"}}, "failed": {"barrier for electrons": "an error in a change of 1.63 eV, against a bar of 0.50 and 1.60 for predicting no change"}}, "known_limit": "Against 12 measured cases on GaN and SiC, ten of this method's conduction edges were within about 0.8 eV, as often high as low. MgO's was about 3 eV too low, and that of an oxide of Al and Ti 1.5 eV too high. So a change in the barrier for electrons between insulators was no better than predicting none.", "caveats": ["By our own rule, a cell is partly crystallised if its cations' strongest Bragg peak is over half a perfect crystal's. Glassy ones have 0.15 to 0.4 of it, and some lie between.", "The hybrid's gaps of these glasses can miss those of real films by about 2 eV either way. Silica's is 9.9 eV against a measured 8.9 (Afanas'ev and Stesmans, 2000), and MgO's barriers on GaN are 2.3 eV for holes and 0.1 for electrons, against a measured 1.2 and 2.8 (Supardan and colleagues, 2019)."], "against_photoemission": "This very pair wasn't compared. In the check's Ta₂O₅ on GaN, the insulator's conduction edge over the channel's valence edge is 0.78 eV above one group's measured value, and the barrier for holes is 0.44 eV above one group's measured value. This design may miss by another amount.", "quench_ps": 13.8, "partly_crystallised": false, "strongest_bragg_peak_of_the_cations": 0.274, "barriers_ev": {"electrons": 1.334, "holes": 1.146}, "r2scan_gap_at_one_k_point_ev": 2.305, "largest_force_left_ev_angstrom": 0.068, "structure_from_learned_potential": {"lattice_angstrom": [[9.567, 5.524, 0.0], [-9.567, 5.524, 0.0], [0.0, 0.0, 44.15]], "sites_fractional": [["Ga", 0.9987, 0.5028, 0.6327], ["Ga", 0.1671, 0.8379, 0.637], ["Ga", 0.9913, 0.9923, 0.6358], ["Ga", 0.1653, 0.3344, 0.6357], ["Ga", 0.333, 0.6684, 0.6354], ["Ga", 0.3327, 0.1681, 0.6348], ["Ga", 0.4994, 0.4952, 0.6347], ["Ga", 0.6617, 0.832, 0.6361], ["Ga", 0.4932, 0.9973, 0.6348], ["Ga", 0.67, 0.3311, 0.6347], ["Ga", 0.8328, 0.6609, 0.6358], ["Ga", 0.8313, 0.1639, 0.6346], ["N", 0.1689, 0.6724, 0.6211], ["N", 0.3291, 0.0009, 0.6204], ["N", 0.1603, 0.1643, 0.6225], ["N", 0.3336, 0.5008, 0.6214], ["N", 0.4968, 0.8319, 0.6202], ["N", 0.502, 0.3301, 0.6202], ["N", 0.6669, 0.666, 0.6226], ["N", 0.8286, 0.9955, 0.6207], ["N", 0.6633, 0.1606, 0.6209], ["N", 0.8322, 0.4991, 0.6193], ["N", 0.9982, 0.8295, 0.6211], ["N", 0.9983, 0.3334, 0.6209], ["Ga", 0.1678, 0.6687, 0.5768], ["Ga", 0.3324, 0.9997, 0.5766], ["Ga", 0.1655, 0.1661, 0.5773], ["Ga", 0.3335, 0.5005, 0.5768], ["Ga", 0.4997, 0.8332, 0.5765], ["Ga", 0.5005, 0.3326, 0.5764], ["Ga", 0.6673, 0.667, 0.5774], ["Ga", 0.8326, 0.9989, 0.5767], ["Ga", 0.666, 0.1656, 0.5767], ["Ga", 0.8329, 0.5002, 0.5759], ["Ga", 0.0002, 0.8326, 0.577], ["Ga", 0.9998, 0.3331, 0.5766], ["N", 0.0, 0.5, 0.5622], ["N", 0.1667, 0.8333, 0.5622], ["N", 0.0, 0.0, 0.5622], ["N", 0.1667, 0.3333, 0.5622], ["N", 0.3333, 0.6667, 0.5622], ["N", 0.3333, 0.1667, 0.5622], ["N", 0.5, 0.5, 0.5622], ["N", 0.6667, 0.8333, 0.5622], ["N", 0.5, 0.0, 0.5622], ["N", 0.6667, 0.3333, 0.5622], ["N", 0.8333, 0.6667, 0.5622], ["N", 0.8333, 0.1667, 0.5622], ["Ga", 0.0, 0.5, 0.5178], ["Ga", 0.1667, 0.8333, 0.5178], ["Ga", 0.0, 0.0, 0.5178], ["Ga", 0.1667, 0.3333, 0.5178], ["Ga", 0.3333, 0.6667, 0.5178], ["Ga", 0.3333, 0.1667, 0.5178], ["Ga", 0.5, 0.5, 0.5178], ["Ga", 0.6667, 0.8333, 0.5178], ["Ga", 0.5, 0.0, 0.5178], ["Ga", 0.6667, 0.3333, 0.5178], ["Ga", 0.8333, 0.6667, 0.5178], ["Ga", 0.8333, 0.1667, 0.5178], ["N", 0.1667, 0.6667, 0.5034], ["N", 0.3333, 1.0, 0.5034], ["N", 0.1667, 0.1667, 0.5034], ["N", 0.3333, 0.5, 0.5034], ["N", 0.5, 0.8333, 0.5034], ["N", 0.5, 0.3333, 0.5034], ["N", 0.6667, 0.6667, 0.5034], ["N", 0.8333, 1.0, 0.5034], ["N", 0.6667, 0.1667, 0.5034], ["N", 0.8333, 0.5, 0.5034], ["N", 0.0, 0.8333, 0.5034], ["N", 1.0, 0.3333, 0.5034], ["Ga", 0.1667, 0.6667, 0.459], ["Ga", 0.3333, 1.0, 0.459], ["Ga", 0.1667, 0.1667, 0.459], ["Ga", 0.3333, 0.5, 0.459], ["Ga", 0.5, 0.8333, 0.459], ["Ga", 0.5, 0.3333, 0.459], ["Ga", 0.6667, 0.6667, 0.459], ["Ga", 0.8333, 1.0, 0.459], ["Ga", 0.6667, 0.1667, 0.459], ["Ga", 0.8333, 0.5, 0.459], ["Ga", 0.0, 0.8333, 0.459], ["Ga", 1.0, 0.3333, 0.459], ["N", 0.0, 0.5, 0.4445], ["N", 0.1667, 0.8333, 0.4445], ["N", 0.0, 0.0, 0.4445], ["N", 0.1667, 0.3333, 0.4445], ["N", 0.3333, 0.6667, 0.4445], ["N", 0.3333, 0.1667, 0.4445], ["N", 0.5, 0.5, 0.4445], ["N", 0.6667, 0.8333, 0.4445], ["N", 0.5, 0.0, 0.4445], ["N", 0.6667, 0.3333, 0.4445], ["N", 0.8333, 0.6667, 0.4445], ["N", 0.8333, 0.1667, 0.4445], ["Ga", 0.0, 0.5, 0.4002], ["Ga", 0.1667, 0.8333, 0.4002], ["Ga", 0.0, 0.0, 0.4002], ["Ga", 0.1667, 0.3333, 0.4002], ["Ga", 0.3333, 0.6667, 0.4002], ["Ga", 0.3333, 0.1667, 0.4002], ["Ga", 0.5, 0.5, 0.4002], ["Ga", 0.6667, 0.8333, 0.4002], ["Ga", 0.5, 0.0, 0.4002], ["Ga", 0.6667, 0.3333, 0.4002], ["Ga", 0.8333, 0.6667, 0.4002], ["Ga", 0.8333, 0.1667, 0.4002], ["N", 0.1667, 0.6667, 0.3857], ["N", 0.3333, 1.0, 0.3857], ["N", 0.1667, 0.1667, 0.3857], ["N", 0.3333, 0.5, 0.3857], ["N", 0.5, 0.8333, 0.3857], ["N", 0.5, 0.3333, 0.3857], ["N", 0.6667, 0.6667, 0.3857], ["N", 0.8333, 1.0, 0.3857], ["N", 0.6667, 0.1667, 0.3857], ["N", 0.8333, 0.5, 0.3857], ["N", 0.0, 0.8333, 0.3857], ["N", 1.0, 0.3333, 0.3857], ["H", 0.3333, 1.0, 0.3626], ["H", 0.1667, 0.1667, 0.3626], ["H", 0.3333, 0.5, 0.3626], ["H", 0.5, 0.8333, 0.3626], ["H", 0.6667, 0.6667, 0.3626], ["H", 0.6667, 0.1667, 0.3626], ["H", 0.8333, 0.5, 0.3626], ["H", 0.0, 0.8333, 0.3626], ["H", 1.0, 0.3333, 0.3626], ["Ga", 0.0003, 0.5058, 0.9996], ["Ga", 0.1687, 0.8334, 0.9997], ["Ga", 0.0, 0.0015, 0.0002], ["Ga", 0.1686, 0.3381, 0.0011], ["Ga", 0.3329, 0.6668, 0.9995], ["Ga", 0.3327, 0.1682, 0.0002], ["Ga", 0.5009, 0.5043, 0.0009], ["Ga", 0.6697, 0.8406, 0.0002], ["Ga", 0.508, 0.0058, 0.9956], ["Ga", 0.6707, 0.3402, 0.9999], ["Ga", 0.8355, 0.6704, 0.0031], ["Ga", 0.8381, 0.1718, 0.9999], ["N", 0.1672, 0.6693, 0.0149], ["N", 0.3384, 0.0031, 0.0121], ["N", 0.1668, 0.1678, 0.0145], ["N", 0.3352, 0.5032, 0.0155], ["N", 0.5003, 0.837, 0.0131], ["N", 0.4995, 0.3343, 0.0138], ["N", 0.6665, 0.6711, 0.0146], ["N", 0.837, 0.0045, 0.0153], ["N", 0.6693, 0.172, 0.0136], ["N", 0.8355, 0.5038, 0.016], ["N", 0.005, 0.8376, 0.0151], ["N", 0.0031, 0.3404, 0.014], ["Ga", 0.1666, 0.6668, 0.0587], ["Ga", 0.3349, 0.0003, 0.0577], ["Ga", 0.1665, 0.1665, 0.0588], ["Ga", 0.3336, 0.5008, 0.0591], ["Ga", 0.4998, 0.8341, 0.0578], ["Ga", 0.5002, 0.3334, 0.0585], ["Ga", 0.6662, 0.6674, 0.059], ["Ga", 0.834, 0.0006, 0.059], ["Ga", 0.6666, 0.1669, 0.0579], ["Ga", 0.8339, 0.5, 0.0594], ["Ga", 0.0015, 0.8344, 0.0591], ["Ga", 0.0002, 0.3344, 0.0585], ["N", 0.0, 0.5, 0.0733], ["N", 0.1667, 0.8333, 0.0733], ["N", 0.0, 0.0, 0.0733], ["N", 0.1667, 0.3333, 0.0733], ["N", 0.3333, 0.6667, 0.0733], ["N", 0.3333, 0.1667, 0.0733], ["N", 0.5, 0.5, 0.0733], ["N", 0.6667, 0.8333, 0.0733], ["N", 0.5, 0.0, 0.0733], ["N", 0.6667, 0.3333, 0.0733], ["N", 0.8333, 0.6667, 0.0733], ["N", 0.8333, 0.1667, 0.0733], ["Ga", 0.0, 0.5, 0.1177], ["Ga", 0.1667, 0.8333, 0.1177], ["Ga", 0.0, 0.0, 0.1177], ["Ga", 0.1667, 0.3333, 0.1177], ["Ga", 0.3333, 0.6667, 0.1177], ["Ga", 0.3333, 0.1667, 0.1177], ["Ga", 0.5, 0.5, 0.1177], ["Ga", 0.6667, 0.8333, 0.1177], ["Ga", 0.5, 0.0, 0.1177], ["Ga", 0.6667, 0.3333, 0.1177], ["Ga", 0.8333, 0.6667, 0.1177], ["Ga", 0.8333, 0.1667, 0.1177], ["N", 0.1667, 0.6667, 0.1322], ["N", 0.3333, 1.0, 0.1322], ["N", 0.1667, 0.1667, 0.1322], ["N", 0.3333, 0.5, 0.1322], ["N", 0.5, 0.8333, 0.1322], ["N", 0.5, 0.3333, 0.1322], ["N", 0.6667, 0.6667, 0.1322], ["N", 0.8333, 1.0, 0.1322], ["N", 0.6667, 0.1667, 0.1322], ["N", 0.8333, 0.5, 0.1322], ["N", 0.0, 0.8333, 0.1322], ["N", 1.0, 0.3333, 0.1322], ["Ga", 0.1667, 0.6667, 0.1765], ["Ga", 0.3333, 1.0, 0.1765], ["Ga", 0.1667, 0.1667, 0.1765], ["Ga", 0.3333, 0.5, 0.1765], ["Ga", 0.5, 0.8333, 0.1765], ["Ga", 0.5, 0.3333, 0.1765], ["Ga", 0.6667, 0.6667, 0.1765], ["Ga", 0.8333, 1.0, 0.1765], ["Ga", 0.6667, 0.1667, 0.1765], ["Ga", 0.8333, 0.5, 0.1765], ["Ga", 0.0, 0.8333, 0.1765], ["Ga", 1.0, 0.3333, 0.1765], ["N", 0.0, 0.5, 0.191], ["N", 0.1667, 0.8333, 0.191], ["N", 0.0, 0.0, 0.191], ["N", 0.1667, 0.3333, 0.191], ["N", 0.3333, 0.6667, 0.191], ["N", 0.3333, 0.1667, 0.191], ["N", 0.5, 0.5, 0.191], ["N", 0.6667, 0.8333, 0.191], ["N", 0.5, 0.0, 0.191], ["N", 0.6667, 0.3333, 0.191], ["N", 0.8333, 0.6667, 0.191], ["N", 0.8333, 0.1667, 0.191], ["Ga", 0.0, 0.5, 0.2353], ["Ga", 0.1667, 0.8333, 0.2353], ["Ga", 0.0, 0.0, 0.2353], ["Ga", 0.1667, 0.3333, 0.2353], ["Ga", 0.3333, 0.6667, 0.2353], ["Ga", 0.3333, 0.1667, 0.2353], ["Ga", 0.5, 0.5, 0.2353], ["Ga", 0.6667, 0.8333, 0.2353], ["Ga", 0.5, 0.0, 0.2353], ["Ga", 0.6667, 0.3333, 0.2353], ["Ga", 0.8333, 0.6667, 0.2353], ["Ga", 0.8333, 0.1667, 0.2353], ["N", 0.1667, 0.6667, 0.2498], ["N", 0.3333, 1.0, 0.2498], ["N", 0.1667, 0.1667, 0.2498], ["N", 0.3333, 0.5, 0.2498], ["N", 0.5, 0.8333, 0.2498], ["N", 0.5, 0.3333, 0.2498], ["N", 0.6667, 0.6667, 0.2498], ["N", 0.8333, 1.0, 0.2498], ["N", 0.6667, 0.1667, 0.2498], ["N", 0.8333, 0.5, 0.2498], ["N", 0.0, 0.8333, 0.2498], ["N", 1.0, 0.3333, 0.2498], ["H", 0.3333, 1.0, 0.2729], ["H", 0.1667, 0.1667, 0.2729], ["H", 0.3333, 0.5, 0.2729], ["H", 0.5, 0.8333, 0.2729], ["H", 0.6667, 0.6667, 0.2729], ["H", 0.6667, 0.1667, 0.2729], ["H", 0.8333, 0.5, 0.2729], ["H", 0.0, 0.8333, 0.2729], ["H", 1.0, 0.3333, 0.2729], ["Hf", 0.9279, 0.7328, 0.8729], ["O", 0.61, 0.821, 0.6767], ["O", 0.7691, 0.6472, 0.9075], ["O", 0.1572, 0.8711, 0.6796], ["O", 0.9958, 0.5005, 0.7895], ["Hf", 0.0914, 0.0995, 0.7629], ["O", 0.6985, 0.3956, 0.96], ["O", 0.8362, 0.6828, 0.9614], ["O", 0.7684, 0.5442, 0.8543], ["Ta", 0.1501, 0.5038, 0.6976], ["O", 0.5318, 0.7977, 0.8269], ["O", 0.9905, 0.6344, 0.7295], ["O", 0.1049, 0.4825, 0.9039], ["O", 0.2757, 0.1852, 0.7317], ["Ta", 0.103, 0.649, 0.7647], ["O", 0.3109, 0.1682, 0.9546], ["O", 0.9944, 0.9001, 0.9041], ["O", 0.8384, 0.1885, 0.8959], ["O", 0.0331, 0.1496, 0.8671], ["O", 0.5292, 0.2178, 0.7822], ["O", 0.9297, 0.0788, 0.7349], ["O", 0.4436, 0.9628, 0.6751], ["O", 0.728, 0.3379, 0.6735], ["Ta", 0.4875, 0.8449, 0.701], ["O", 0.5549, 0.16, 0.8794], ["O", 0.548, 0.0248, 0.9547], ["O", 0.2047, 0.4243, 0.8495], ["O", 0.7292, 0.8954, 0.9027], ["Ta", 0.8586, 0.4872, 0.8226], ["Hf", 0.8172, 0.4471, 0.7088], ["Ta", 0.3943, 0.2015, 0.8077], ["Ta", 0.9652, 0.0285, 0.8339], ["O", 0.8555, 0.6387, 0.678], ["Ta", 0.1822, 0.8655, 0.8174], ["O", 0.3397, 0.5946, 0.7903], ["Ta", 0.6409, 0.8244, 0.862], ["O", 0.2952, 0.6428, 0.9595], ["O", 0.0294, 0.5378, 0.6741], ["Hf", 0.1614, 0.9777, 0.9327], ["O", 0.646, 0.0177, 0.7188], ["Hf", 0.7324, 0.1632, 0.8586], ["O", 0.3275, 0.1707, 0.6765], ["Hf", 0.615, 0.3633, 0.8755], ["O", 0.2844, 0.0312, 0.8964], ["O", 0.1999, 0.5704, 0.7392], ["Hf", 0.7093, 0.0427, 0.9327], ["O", 0.4003, 0.4683, 0.73], ["Hf", 0.5579, 0.1037, 0.7496], ["O", 0.6442, 0.4468, 0.7236], ["Ta", 0.0529, 0.337, 0.877], ["Ta", 0.3861, 0.9569, 0.8773], ["O", 0.1926, 0.3333, 0.96], ["O", 0.0338, 0.7682, 0.783], ["O", 0.9417, 0.9281, 0.6758], ["O", 0.8526, 0.1679, 0.9591], ["Hf", 0.8215, 0.736, 0.7759], ["Ta", 0.4583, 0.349, 0.7096], ["O", 0.1219, 0.3008, 0.7581], ["Ta", 0.2984, 0.442, 0.7655], ["O", 0.4817, 0.4907, 0.9589], ["O", 0.8281, 0.7622, 0.7321], ["Hf", 0.825, 0.825, 0.9331], ["Ta", 0.9608, 0.8081, 0.7016], ["O", 0.1756, 0.8355, 0.9566], ["O", 0.6383, 0.7281, 0.7801], ["O", 0.516, 0.6379, 0.8731], ["O", 0.695, 0.3058, 0.8341], ["O", 0.6993, 0.8722, 0.9587], ["O", 0.9897, 0.5371, 0.9576], ["O", 0.065, 0.9191, 0.8418], ["O", 0.0118, 0.6676, 0.8371], ["O", 0.3567, 0.3374, 0.7878], ["O", 0.7783, 0.5443, 0.7932], ["O", 0.2636, 0.7878, 0.7877], ["O", 0.478, 0.3846, 0.9016], ["O", 0.7704, 0.399, 0.9028], ["O", 0.0091, 0.6663, 0.9066], ["O", 0.7486, 0.2619, 0.7375], ["O", 0.2628, 0.8136, 0.8498], ["O", 0.4923, 0.4517, 0.6746], ["O", 0.2297, 0.0434, 0.7896], ["Ta", 0.8427, 0.1626, 0.716], ["O", 0.9246, 0.9339, 0.7888], ["O", 0.9688, 0.3647, 0.7148], ["Ta", 0.2877, 0.0288, 0.7085], ["O", 0.45, 0.3345, 0.8425], ["O", 0.3205, 0.671, 0.6797], ["O", 0.1774, 0.3741, 0.6773], ["O", 0.7873, 0.0325, 0.8372], ["Hf", 0.1763, 0.6575, 0.9295], ["Ta", 0.3393, 0.3445, 0.938], ["O", 0.1055, 0.9413, 0.7305], ["O", 0.0019, 0.978, 0.958], ["O", 0.4696, 0.7589, 0.7388], ["Ta", 0.8333, 0.5312, 0.9344], ["O", 0.2371, 0.3435, 0.9016], ["O", 0.9314, 0.3538, 0.8481], ["O", 0.8548, 0.1436, 0.6752], ["O", 0.3638, 0.0475, 0.8339], ["O", 0.5727, 0.9582, 0.8731], ["O", 0.0882, 0.1641, 0.8077], ["Hf", 0.3752, 0.4397, 0.8673], ["O", 0.8056, 0.8172, 0.8497], ["Ta", 0.5042, 0.7811, 0.7839], ["O", 0.4863, 0.1835, 0.7162], ["O", 0.3679, 0.9345, 0.7305], ["O", 0.3329, 0.818, 0.9063], ["O", 0.5706, 0.9748, 0.7797]]}, "structure_after_r2scan": {"lattice_angstrom": [[9.567, 5.524, 0.0], [-9.567, 5.524, 0.0], [0.0, 0.0, 44.15]], "sites_fractional": [["Ga", 0.999, 0.5018, 0.6329], ["Ga", 0.1663, 0.8366, 0.6371], ["Ga", 0.9906, 0.9908, 0.636], ["Ga", 0.165, 0.3329, 0.6359], ["Ga", 0.3326, 0.6668, 0.6357], ["Ga", 0.333, 0.167, 0.6351], ["Ga", 0.4995, 0.4942, 0.635], ["Ga", 0.6618, 0.8303, 0.6363], ["Ga", 0.4931, 0.9956, 0.6352], ["Ga", 0.6695, 0.3297, 0.635], ["Ga", 0.8325, 0.6593, 0.636], ["Ga", 0.8312, 0.1626, 0.6347], ["N", 0.169, 0.6715, 0.6211], ["N", 0.3292, 0.9997, 0.6206], ["N", 0.1603, 0.1629, 0.6227], ["N", 0.3335, 0.4995, 0.6215], ["N", 0.4967, 0.8303, 0.6205], ["N", 0.5017, 0.3291, 0.6202], ["N", 0.6669, 0.6646, 0.6226], ["N", 0.8283, 0.9941, 0.6207], ["N", 0.6632, 0.1595, 0.6211], ["N", 0.8323, 0.4976, 0.6195], ["N", 0.9977, 0.8284, 0.6211], ["N", 0.9984, 0.3322, 0.621], ["Ga", 0.1679, 0.6687, 0.5768], ["Ga", 0.3325, 0.9996, 0.5768], ["Ga", 0.1654, 0.1659, 0.5774], ["Ga", 0.3335, 0.5004, 0.577], ["Ga", 0.4997, 0.8331, 0.5767], ["Ga", 0.5005, 0.3325, 0.5765], ["Ga", 0.6673, 0.6669, 0.5775], ["Ga", 0.8325, 0.9988, 0.5768], ["Ga", 0.6659, 0.1655, 0.5768], ["Ga", 0.8329, 0.5, 0.576], ["Ga", 0.0, 0.8324, 0.5771], ["Ga", 0.9998, 0.333, 0.5766], ["N", 0.0, 0.5, 0.5622], ["N", 0.1667, 0.8333, 0.5622], ["N", 0.0, 0.0, 0.5622], ["N", 0.1667, 0.3333, 0.5622], ["N", 0.3333, 0.6667, 0.5622], ["N", 0.3333, 0.1667, 0.5622], ["N", 0.5, 0.5, 0.5622], ["N", 0.6667, 0.8333, 0.5622], ["N", 0.5, 0.0, 0.5622], ["N", 0.6667, 0.3333, 0.5622], ["N", 0.8333, 0.6667, 0.5622], ["N", 0.8333, 0.1667, 0.5622], ["Ga", 0.0, 0.5, 0.5178], ["Ga", 0.1667, 0.8333, 0.5178], ["Ga", 0.0, 0.0, 0.5178], ["Ga", 0.1667, 0.3333, 0.5178], ["Ga", 0.3333, 0.6667, 0.5178], ["Ga", 0.3333, 0.1667, 0.5178], ["Ga", 0.5, 0.5, 0.5178], ["Ga", 0.6667, 0.8333, 0.5178], ["Ga", 0.5, 0.0, 0.5178], ["Ga", 0.6667, 0.3333, 0.5178], ["Ga", 0.8333, 0.6667, 0.5178], ["Ga", 0.8333, 0.1667, 0.5178], ["N", 0.1667, 0.6667, 0.5034], ["N", 0.3333, 1.0, 0.5034], ["N", 0.1667, 0.1667, 0.5034], ["N", 0.3333, 0.5, 0.5034], ["N", 0.5, 0.8333, 0.5034], ["N", 0.5, 0.3333, 0.5034], ["N", 0.6667, 0.6667, 0.5034], ["N", 0.8333, 1.0, 0.5034], ["N", 0.6667, 0.1667, 0.5034], ["N", 0.8333, 0.5, 0.5034], ["N", 0.0, 0.8333, 0.5034], ["N", 1.0, 0.3333, 0.5034], ["Ga", 0.1667, 0.6667, 0.459], ["Ga", 0.3333, 1.0, 0.459], ["Ga", 0.1667, 0.1667, 0.459], ["Ga", 0.3333, 0.5, 0.459], ["Ga", 0.5, 0.8333, 0.459], ["Ga", 0.5, 0.3333, 0.459], ["Ga", 0.6667, 0.6667, 0.459], ["Ga", 0.8333, 1.0, 0.459], ["Ga", 0.6667, 0.1667, 0.459], ["Ga", 0.8333, 0.5, 0.459], ["Ga", 0.0, 0.8333, 0.459], ["Ga", 1.0, 0.3333, 0.459], ["N", 0.0, 0.5, 0.4445], ["N", 0.1667, 0.8333, 0.4445], ["N", 0.0, 0.0, 0.4445], ["N", 0.1667, 0.3333, 0.4445], ["N", 0.3333, 0.6667, 0.4445], ["N", 0.3333, 0.1667, 0.4445], ["N", 0.5, 0.5, 0.4445], ["N", 0.6667, 0.8333, 0.4445], ["N", 0.5, 0.0, 0.4445], ["N", 0.6667, 0.3333, 0.4445], ["N", 0.8333, 0.6667, 0.4445], ["N", 0.8333, 0.1667, 0.4445], ["Ga", 0.0, 0.5, 0.4002], ["Ga", 0.1667, 0.8333, 0.4002], ["Ga", 0.0, 0.0, 0.4002], ["Ga", 0.1667, 0.3333, 0.4002], ["Ga", 0.3333, 0.6667, 0.4002], ["Ga", 0.3333, 0.1667, 0.4002], ["Ga", 0.5, 0.5, 0.4002], ["Ga", 0.6667, 0.8333, 0.4002], ["Ga", 0.5, 0.0, 0.4002], ["Ga", 0.6667, 0.3333, 0.4002], ["Ga", 0.8333, 0.6667, 0.4002], ["Ga", 0.8333, 0.1667, 0.4002], ["N", 0.1667, 0.6667, 0.3857], ["N", 0.3333, 1.0, 0.3857], ["N", 0.1667, 0.1667, 0.3857], ["N", 0.3333, 0.5, 0.3857], ["N", 0.5, 0.8333, 0.3857], ["N", 0.5, 0.3333, 0.3857], ["N", 0.6667, 0.6667, 0.3857], ["N", 0.8333, 1.0, 0.3857], ["N", 0.6667, 0.1667, 0.3857], ["N", 0.8333, 0.5, 0.3857], ["N", 0.0, 0.8333, 0.3857], ["N", 1.0, 0.3333, 0.3857], ["H", 0.3333, 1.0, 0.3626], ["H", 0.1667, 0.1667, 0.3626], ["H", 0.3333, 0.5, 0.3626], ["H", 0.5, 0.8333, 0.3626], ["H", 0.6667, 0.6667, 0.3626], ["H", 0.6667, 0.1667, 0.3626], ["H", 0.8333, 0.5, 0.3626], ["H", 0.0, 0.8333, 0.3626], ["H", 1.0, 0.3333, 0.3626], ["Ga", 0.0003, 0.5057, 0.9998], ["Ga", 0.1683, 0.8329, 0.9997], ["Ga", 0.0001, 0.0012, 0.0001], ["Ga", 0.169, 0.3378, 0.001], ["Ga", 0.3326, 0.6666, 0.9995], ["Ga", 0.3326, 0.1678, 0.0003], ["Ga", 0.5005, 0.5037, 0.0009], ["Ga", 0.6696, 0.8401, 0.0003], ["Ga", 0.5077, 0.0053, 0.9961], ["Ga", 0.6707, 0.3398, 0.0002], ["Ga", 0.8355, 0.67, 0.0033], ["Ga", 0.8376, 0.171, 0.9999], ["N", 0.1671, 0.6692, 0.0149], ["N", 0.338, 0.0028, 0.0123], ["N", 0.1668, 0.1674, 0.0145], ["N", 0.3352, 0.5031, 0.0155], ["N", 0.5004, 0.8364, 0.0133], ["N", 0.4994, 0.334, 0.014], ["N", 0.6665, 0.6705, 0.0146], ["N", 0.8372, 0.0042, 0.0153], ["N", 0.6695, 0.1717, 0.0138], ["N", 0.8359, 0.5039, 0.0161], ["N", 0.005, 0.8373, 0.0152], ["N", 0.0031, 0.3399, 0.0139], ["Ga", 0.1665, 0.6669, 0.0587], ["Ga", 0.3347, 0.0002, 0.0577], ["Ga", 0.1664, 0.1665, 0.0587], ["Ga", 0.3335, 0.5008, 0.059], ["Ga", 0.4997, 0.834, 0.0579], ["Ga", 0.5, 0.3333, 0.0586], ["Ga", 0.6661, 0.6674, 0.059], ["Ga", 0.8341, 0.0007, 0.0589], ["Ga", 0.6666, 0.1669, 0.058], ["Ga", 0.834, 0.5, 0.0595], ["Ga", 0.0015, 0.8344, 0.059], ["Ga", 0.0002, 0.3344, 0.0584], ["N", 0.0, 0.5, 0.0733], ["N", 0.1667, 0.8333, 0.0733], ["N", 0.0, 0.0, 0.0733], ["N", 0.1667, 0.3333, 0.0733], ["N", 0.3333, 0.6667, 0.0733], ["N", 0.3333, 0.1667, 0.0733], ["N", 0.5, 0.5, 0.0733], ["N", 0.6667, 0.8333, 0.0733], ["N", 0.5, 0.0, 0.0733], ["N", 0.6667, 0.3333, 0.0733], ["N", 0.8333, 0.6667, 0.0733], ["N", 0.8333, 0.1667, 0.0733], ["Ga", 0.0, 0.5, 0.1177], ["Ga", 0.1667, 0.8333, 0.1177], ["Ga", 0.0, 0.0, 0.1177], ["Ga", 0.1667, 0.3333, 0.1177], ["Ga", 0.3333, 0.6667, 0.1177], ["Ga", 0.3333, 0.1667, 0.1177], ["Ga", 0.5, 0.5, 0.1177], ["Ga", 0.6667, 0.8333, 0.1177], ["Ga", 0.5, 0.0, 0.1177], ["Ga", 0.6667, 0.3333, 0.1177], ["Ga", 0.8333, 0.6667, 0.1177], ["Ga", 0.8333, 0.1667, 0.1177], ["N", 0.1667, 0.6667, 0.1322], ["N", 0.3333, 1.0, 0.1322], ["N", 0.1667, 0.1667, 0.1322], ["N", 0.3333, 0.5, 0.1322], ["N", 0.5, 0.8333, 0.1322], ["N", 0.5, 0.3333, 0.1322], ["N", 0.6667, 0.6667, 0.1322], ["N", 0.8333, 1.0, 0.1322], ["N", 0.6667, 0.1667, 0.1322], ["N", 0.8333, 0.5, 0.1322], ["N", 0.0, 0.8333, 0.1322], ["N", 1.0, 0.3333, 0.1322], ["Ga", 0.1667, 0.6667, 0.1765], ["Ga", 0.3333, 1.0, 0.1765], ["Ga", 0.1667, 0.1667, 0.1765], ["Ga", 0.3333, 0.5, 0.1765], ["Ga", 0.5, 0.8333, 0.1765], ["Ga", 0.5, 0.3333, 0.1765], ["Ga", 0.6667, 0.6667, 0.1765], ["Ga", 0.8333, 1.0, 0.1765], ["Ga", 0.6667, 0.1667, 0.1765], ["Ga", 0.8333, 0.5, 0.1765], ["Ga", 0.0, 0.8333, 0.1765], ["Ga", 1.0, 0.3333, 0.1765], ["N", 0.0, 0.5, 0.191], ["N", 0.1667, 0.8333, 0.191], ["N", 0.0, 0.0, 0.191], ["N", 0.1667, 0.3333, 0.191], ["N", 0.3333, 0.6667, 0.191], ["N", 0.3333, 0.1667, 0.191], ["N", 0.5, 0.5, 0.191], ["N", 0.6667, 0.8333, 0.191], ["N", 0.5, 0.0, 0.191], ["N", 0.6667, 0.3333, 0.191], ["N", 0.8333, 0.6667, 0.191], ["N", 0.8333, 0.1667, 0.191], ["Ga", 0.0, 0.5, 0.2353], ["Ga", 0.1667, 0.8333, 0.2353], ["Ga", 0.0, 0.0, 0.2353], ["Ga", 0.1667, 0.3333, 0.2353], ["Ga", 0.3333, 0.6667, 0.2353], ["Ga", 0.3333, 0.1667, 0.2353], ["Ga", 0.5, 0.5, 0.2353], ["Ga", 0.6667, 0.8333, 0.2353], ["Ga", 0.5, 0.0, 0.2353], ["Ga", 0.6667, 0.3333, 0.2353], ["Ga", 0.8333, 0.6667, 0.2353], ["Ga", 0.8333, 0.1667, 0.2353], ["N", 0.1667, 0.6667, 0.2498], ["N", 0.3333, 1.0, 0.2498], ["N", 0.1667, 0.1667, 0.2498], ["N", 0.3333, 0.5, 0.2498], ["N", 0.5, 0.8333, 0.2498], ["N", 0.5, 0.3333, 0.2498], ["N", 0.6667, 0.6667, 0.2498], ["N", 0.8333, 1.0, 0.2498], ["N", 0.6667, 0.1667, 0.2498], ["N", 0.8333, 0.5, 0.2498], ["N", 0.0, 0.8333, 0.2498], ["N", 1.0, 0.3333, 0.2498], ["H", 0.3333, 1.0, 0.2729], ["H", 0.1667, 0.1667, 0.2729], ["H", 0.3333, 0.5, 0.2729], ["H", 0.5, 0.8333, 0.2729], ["H", 0.6667, 0.6667, 0.2729], ["H", 0.6667, 0.1667, 0.2729], ["H", 0.8333, 0.5, 0.2729], ["H", 0.0, 0.8333, 0.2729], ["H", 1.0, 0.3333, 0.2729], ["Hf", 0.9275, 0.7277, 0.8727], ["O", 0.6108, 0.8153, 0.677], ["O", 0.7688, 0.643, 0.9079], ["O", 0.1561, 0.8695, 0.6796], ["O", 0.9931, 0.4955, 0.7894], ["Hf", 0.0889, 0.0958, 0.7633], ["O", 0.698, 0.3929, 0.9605], ["O", 0.8347, 0.6804, 0.9617], ["O", 0.7684, 0.5387, 0.8548], ["Ta", 0.1478, 0.4987, 0.6979], ["O", 0.5298, 0.7919, 0.8271], ["O", 0.989, 0.6297, 0.7295], ["O", 0.1027, 0.4761, 0.9044], ["O", 0.2721, 0.1803, 0.7317], ["Ta", 0.1006, 0.645, 0.7649], ["O", 0.3102, 0.1653, 0.955], ["O", 0.9935, 0.894, 0.9043], ["O", 0.8362, 0.1827, 0.8959], ["O", 0.0311, 0.1425, 0.8676], ["O", 0.527, 0.2118, 0.7826], ["O", 0.9284, 0.0739, 0.735], ["O", 0.4456, 0.959, 0.6756], ["O", 0.722, 0.3357, 0.6742], ["Ta", 0.4879, 0.8391, 0.7011], ["O", 0.5554, 0.1558, 0.8799], ["O", 0.5458, 0.0202, 0.9553], ["O", 0.2025, 0.4186, 0.8499], ["O", 0.7271, 0.89, 0.9028], ["Ta", 0.8576, 0.4827, 0.8228], ["Hf", 0.814, 0.4422, 0.7094], ["Ta", 0.3912, 0.1981, 0.8074], ["Ta", 0.9638, 0.0222, 0.8342], ["O", 0.8551, 0.637, 0.6779], ["Ta", 0.1824, 0.8629, 0.8173], ["O", 0.3377, 0.5891, 0.7908], ["Ta", 0.6402, 0.8198, 0.8622], ["O", 0.2937, 0.6411, 0.9597], ["O", 0.03, 0.5352, 0.6741], ["Hf", 0.1611, 0.9754, 0.9325], ["O", 0.6442, 0.0113, 0.7196], ["Hf", 0.7309, 0.1581, 0.8586], ["O", 0.3323, 0.1705, 0.6767], ["Hf", 0.6125, 0.3579, 0.8753], ["O", 0.2849, 0.0288, 0.8965], ["O", 0.1968, 0.5613, 0.7397], ["Hf", 0.7056, 0.0375, 0.9329], ["O", 0.3963, 0.4619, 0.7295], ["Hf", 0.5555, 0.0979, 0.75], ["O", 0.6426, 0.4425, 0.7246], ["Ta", 0.0506, 0.3304, 0.8773], ["Ta", 0.3856, 0.9536, 0.8773], ["O", 0.193, 0.3308, 0.9602], ["O", 0.0317, 0.7628, 0.7832], ["O", 0.9411, 0.9279, 0.676], ["O", 0.8482, 0.1641, 0.9591], ["Hf", 0.8186, 0.731, 0.7758], ["Ta", 0.458, 0.3463, 0.7094], ["O", 0.1176, 0.2954, 0.759], ["Ta", 0.2942, 0.4391, 0.7649], ["O", 0.4813, 0.4877, 0.959], ["O", 0.8257, 0.7564, 0.7321], ["Hf", 0.8247, 0.8216, 0.933], ["Ta", 0.9589, 0.8061, 0.7015], ["O", 0.1742, 0.8338, 0.9567], ["O", 0.6358, 0.7228, 0.7804], ["O", 0.5131, 0.6343, 0.8737], ["O", 0.6939, 0.3013, 0.8342], ["O", 0.6993, 0.8696, 0.9589], ["O", 0.9892, 0.5359, 0.9579], ["O", 0.0639, 0.9141, 0.8421], ["O", 0.0113, 0.6626, 0.8373], ["O", 0.3537, 0.3328, 0.7869], ["O", 0.7762, 0.5412, 0.7938], ["O", 0.2617, 0.7819, 0.7881], ["O", 0.4768, 0.3809, 0.9015], ["O", 0.7659, 0.3942, 0.9033], ["O", 0.0075, 0.6612, 0.9067], ["O", 0.7467, 0.2558, 0.7377], ["O", 0.2625, 0.8105, 0.8497], ["O", 0.4965, 0.4532, 0.6749], ["O", 0.2272, 0.0377, 0.7895], ["Ta", 0.8405, 0.1572, 0.7161], ["O", 0.9213, 0.9281, 0.7893], ["O", 0.9665, 0.3597, 0.7147], ["Ta", 0.2863, 0.0259, 0.709], ["O", 0.4465, 0.33, 0.8425], ["O", 0.3197, 0.6666, 0.6798], ["O", 0.1759, 0.3695, 0.6775], ["O", 0.7858, 0.0258, 0.8378], ["Hf", 0.1741, 0.6523, 0.9294], ["Ta", 0.3394, 0.3417, 0.938], ["O", 0.1034, 0.936, 0.7306], ["O", 0.0022, 0.9759, 0.9582], ["O", 0.4666, 0.7537, 0.739], ["Ta", 0.8313, 0.528, 0.9344], ["O", 0.2353, 0.3384, 0.9018], ["O", 0.9298, 0.3491, 0.8486], ["O", 0.8504, 0.1396, 0.6752], ["O", 0.3613, 0.0446, 0.834], ["O", 0.5705, 0.9526, 0.873], ["O", 0.0885, 0.1588, 0.8082], ["Hf", 0.3733, 0.4355, 0.8675], ["O", 0.8039, 0.8104, 0.8501], ["Ta", 0.5014, 0.7759, 0.7845], ["O", 0.4835, 0.1798, 0.7174], ["O", 0.3646, 0.93, 0.7308], ["O", 0.3307, 0.8148, 0.9065], ["O", 0.5658, 0.9693, 0.7805]]}, "definitions": "The barrier for holes is the channel's valence edge less the insulator's, and that for electrons is the insulator's conduction edge less the channel's. By our own rule, the glass's valence edge passes over one filled level for every 20 anions, which in oxides usually puts it 0.2 to 0.7 eV under the highest, and with nitrogen can put it further. Its conduction edge passes over up to as many empty levels that are spread over fewer than ten atoms.", "run_times": ["r²SCAN and HSE06 on the channel's crystal (4 atoms): 11 s on 16 vCPUs (Intel Xeon).", "melt, quench and vibrations of the glass with PET-MAD, 6 runs (99 atoms): 2,014 to 2,420 s each on 4 vCPUs (AMD EPYC).", "r²SCAN relaxation of the glass in the DFT code, 6 runs (99 atoms): 110 to 450 s each on 16 vCPUs (AMD EPYC, Intel Xeon).", "levels of the glass in the DFT code, once with HSE06 and twice with dielectric-dependent PBE0, 6 runs (99 atoms): 310 to 580 s each on 16 vCPUs (AMD EPYC, Intel Xeon).", "melt and quench of the insulator on the channel with PET-MAD, 10 runs (276 atoms): 1,112 to 1,823 s each on 16 vCPUs (AMD EPYC, Intel Xeon).", "r²SCAN relaxation of the stack in the DFT code, 10 runs (366 atoms): 374 to 1,353 s each on 16 vCPUs (AMD EPYC, Intel Xeon)."]}